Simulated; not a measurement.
{"formula": "CeCuH4", "space_group": "Ama2", "property": "magnetic ground state among collinear orders", "method": {"name": "r²SCAN", "program": "dft", "known_error": "On compounds of Ce, Yb and the actinides in our tests, it told rightly whether a magnet has a net moment or is an antiferromagnet in 29 of 41, and gave moments to 30 of 43 that have no magnetic order. Its competing phases and elements may have used any of our builds. Put on one zero, their energies agreed within 0.13 meV per atom in nine of ten, but about one magnetic run in fifty ended in another state."}, "notes": ["The moments are spins alone, and a site's is that within a sphere whose radius is about 0.4 of its atom's shortest bond.", "r²SCAN leaves the 4f electron of trivalent Ce at the Fermi level, which can make an insulator a metal. A partly filled 4f shell has several states in r²SCAN, and a calculation can end in one that is up to 0.1 eV per atom above the lowest.", "r²SCAN can give a metal moments that are too large, or that the real one lacks, and can choose the wrong order.", "The moment on Ce is the spin alone, without the orbital moment, which opposes the spin and is usually larger."], "caution": "Some of these results are doubtful; see the notes after them.", "values": {"magnetic_order": "antiferromagnetic", "kind_of_order_is_decided_in_this_method": false, "net_moment_μB_per_formula_unit": 0.0, "site_moments_μB": {"Ce": [0.94, -0.94]}, "list_of_orders": [{"order": "spins opposed in none of the Ce–Ce pairs at 3.99 Å, all at 4.15 Å, none at 4.20 Å and all at 6.27 Å", "energy_meV_per_magnetic_atom": -1.7}, {"order": "the ground state's order (spins opposed in half of the Ce–Ce pairs at 3.99 Å, half at 4.15 Å, all at 4.20 Å and half at 6.27 Å)", "energy_meV_per_magnetic_atom": -1.2}, {"order": "spins opposed in half of the Ce–Ce pairs at 3.99 Å, half at 4.15 Å, none at 4.20 Å and none at 6.27 Å", "energy_meV_per_magnetic_atom": -1.0}, {"order": "spins opposed in none of the Ce–Ce pairs at 3.99 Å, half at 4.15 Å, all at 4.20 Å and half at 6.27 Å", "energy_meV_per_magnetic_atom": -0.6}, {"order": "parallel spins", "energy_meV_per_magnetic_atom": 0}, {"order": "spins opposed in all of the Ce–Ce pairs at 3.99 Å, none at 4.15 Å, none at 4.20 Å and all at 6.27 Å", "energy_meV_per_magnetic_atom": 0.1}]}, "structure": {"cell": {"a": 4.725, "b": 11.832, "c": 4.188}, "sites": [["Ce", "4b", 0.25, 0.1358, 0], ["Cu", "4b", 0.25, 0.4151, 0.0138], ["H", "4a", 0, 0, 0.3358], ["H", "4b", 0.25, 0.4298, 0.3981], ["H", "8c", 0.0026, 0.1888, 0.4805]], "relaxed_in": "r²SCAN", "starting_structure": "a calculated one from the Alexandria database"}, "ground_state": {"method": "r²SCAN", "program": "dft", "energy_above_hull_meV_per_atom": 0}, "notes_on_the_results": {"notes": ["By their coarse meshes of k-points, the list's energies can be several meV off.", "The magnetic order is undecided, since the lowest states are too close to rank with confidence. One of them has a net moment of 1.0 μB per formula unit, and the values are for another. Spins are opposed in half of the Ce–Ce pairs at 3.99 Å and in half at 4.16 Å.", "This is the lowest state found from 11 collinear starts. The list's distances and energies, per Ce, are from rougher runs with fewer k-points, on the structure relaxed from parallel spins. With the two compared states relaxed and with the full k-points, this state lies 1.5 meV per Ce below parallel spins. The order that is lowest in the list has no final run to set against this one, so the pattern of the opposed spins is in doubt. The list leaves out further states, from −0.2 up.", "The ground state's bands, in r²SCAN, touch or overlap only slightly, and that functional can close a real gap."]}}